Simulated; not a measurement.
{"formula": "Ca2Rh4GaSn3", "space_group": "P-4m2", "property": "Bader charges", "method": {"name": "r²SCAN, with Bader's analysis of the density", "program": "our DFT code", "known_error": "In our tests on over 100 crystals, our DFT code's and VASP's mean charges of an element differed by 0.01 e in the median, and by about 0.3 e at most, in perchlorates, where our DFT code's match a calculation with all the electrons."}, "notes": ["Sites are numbered by element in the order of the structure's list, and are given only where an element's atoms differ by 0.05 e or more.", "A Bader charge is not an oxidation state: in a salt it's usually smaller, and in an alloy it also counts how the atoms share the space.", "Our own script averages the atoms' charges, and gives any maximum of the density on a bond between two like atoms of a non-metal or metalloid to those atoms.", "Electrons between the atoms, as in an electride, count as an atom's unless the density has a maximum there.", "The values leave out spin–orbit coupling."], "values": {"mean_charges_e": {"Ca": 1.45, "Rh": -0.99, "Ga": 0.27, "Sn": 0.26}, "charges_of_unlike_sites_e": {"Rh1": -0.79, "Rh2": -0.79, "Rh3": -1.19, "Sn1": 0.35, "Sn2": 0.22}, "mean_basin_volumes_Å3": {"Ca": 14.4, "Rh": 23.5, "Ga": 16.9, "Sn": 21.9}}, "structure": {"cell": {"a": 4.375, "c": 10.727}, "sites": [["Ca", "2g", 0, 0.5, 0.2504], ["Rh", "1a", 0, 0, 0], ["Rh", "1b", 0.5, 0.5, 0], ["Rh", "2g", 0, 0.5, 0.6274], ["Ga", "1c", 0.5, 0.5, 0.5], ["Sn", "1d", 0, 0, 0.5], ["Sn", "2g", 0, 0.5, 0.8688]], "relaxed_in": "r²SCAN", "starting_structure": "a calculated one from the Alexandria database"}, "ground_state": {"method": "r²SCAN", "program": "our DFT code", "energy_above_hull_meV_per_atom": 27, "magnetic_order": "none"}, "run_times": {"this_property": ["Our DFT code, r²SCAN single point with Bader charges (10 atoms, 432 k-points): 41 s on 4 vCPUs (AMD EPYC)."]}}